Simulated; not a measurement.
{"material": "amorphous Ge₁₃Se₅₆S₃₁", "nominal_atomic_percent": {"Ge": 13.0, "S": 31.0, "Se": 56.0}, "how_its_cells_were_made": "A learned potential (a NEP) cooled 6 melts of about 100 atoms (starting temperature 1200 K) at 0.7 K/ps, under 0.3 GPa, and another, PET-MAD, annealed them. VASP, in r²SCAN+rVV10 without spin, then relaxed each glass's atoms and volume at 0 K. The melts were cooled under a load, which was chosen to bring six trial glasses near their measured densities. So fast a quench leaves more disorder than a real glass has, and the composition may really crystallise or unmix.", "cell": "Number 1 of 6. One cell's values scatter about the glass's.", "atoms_in_the_cell": {"Ge": 13, "S": 31, "Se": 56}, "structure": {"method": "A learned potential's quench, last relaxed in r²SCAN+rVV10 by our DFT code.", "cubic_cell_side_angstrom": 14.285, "positions_angstrom": {"Ge": [[3.65, 13.24, 4.55], [6.54, 3.39, 3.57], [13.59, 10.92, 10.12], [4.34, 5.63, 5.8], [7.5, 10.97, 12.42], [7.69, 9.43, 1.15], [8.63, 10.04, 3.86], [4.88, 12.33, 7.07], [13.06, 7.93, 12.45], [2.31, 3.32, 10.34], [11.29, 9.84, 6.15], [0.03, 11.11, 13.67], [9.59, 8.21, 13.01]], "S": [[7.94, 2.65, 5.14], [7.24, 13.14, 9.02], [13.07, 8.47, 6.5], [2.85, 11.92, 6.22], [7.86, 7.57, 14.23], [3.31, 5.62, 12.57], [0.48, 8.93, 13.51], [13.33, 5.54, 9.72], [12.71, 11.53, 0.91], [14.05, 12.31, 11.82], [7.3, 5.26, 2.59], [2.86, 0.47, 13.02], [6.31, 1.54, 2.31], [4.89, 4.47, 7.65], [9.63, 10.28, 1.87], [1.39, 1.02, 5.82], [5.75, 7.36, 5.65], [6.77, 8.99, 3.11], [9.35, 7.56, 9.5], [9.81, 6.72, 11.32], [9.65, 10.4, 12.6], [7.58, 0.83, 8.62], [6.33, 10.8, 0.03], [1.33, 4.36, 5.57], [9.31, 1.07, 0.04], [1.82, 5.64, 13.94], [6.64, 9.81, 10.7], [3.77, 3.69, 12.03], [0.24, 9.77, 5.79], [0.42, 2.39, 11.14], [13.84, 10.22, 3.93]], "Se": [[9.02, 4.42, 5.85], [4.32, 3.91, 4.18], [7.8, 13.82, 0.14], [3.07, 8.9, 1.52], [12.45, 1.03, 5.56], [13.16, 0.7, 13.78], [3.36, 1.83, 8.82], [2.0, 8.54, 10.2], [0.06, 0.98, 9.43], [3.04, 1.5, 0.66], [9.49, 8.47, 5.43], [12.02, 11.41, 4.51], [2.15, 6.49, 5.66], [4.63, 11.77, 3.0], [13.48, 5.61, 11.92], [2.15, 14.21, 9.56], [7.56, 6.55, 8.71], [2.8, 5.29, 1.65], [5.23, 2.41, 0.58], [12.22, 12.31, 8.7], [7.53, 13.3, 12.07], [10.35, 0.27, 5.96], [7.94, 12.22, 4.61], [12.26, 9.0, 10.49], [8.07, 1.97, 10.49], [1.38, 10.45, 9.01], [4.2, 5.94, 9.13], [11.63, 13.25, 0.06], [12.72, 2.62, 0.7], [5.07, 8.64, 7.38], [1.89, 11.97, 0.6], [8.39, 4.41, 8.14], [4.42, 6.97, 1.6], [5.38, 0.01, 5.82], [12.13, 4.67, 4.73], [3.29, 9.15, 12.1], [0.17, 3.04, 2.34], [6.44, 10.5, 6.77], [9.45, 4.86, 2.35], [11.36, 2.47, 8.9], [10.43, 10.91, 8.09], [11.53, 7.8, 14.27], [13.56, 5.1, 2.99], [3.21, 9.93, 3.6], [2.01, 0.47, 3.76], [10.37, 1.58, 10.83], [11.29, 4.83, 9.09], [13.77, 4.41, 6.62], [5.4, 8.28, 11.69], [9.74, 4.58, 14.27], [14.2, 13.81, 6.42], [3.46, 12.64, 13.3], [8.21, 2.98, 13.69], [5.05, 12.82, 9.39], [1.9, 5.37, 9.2], [9.54, 13.72, 3.84]]}}, "density": {"method": "The volume that VASP's r²SCAN+rVV10 gave after the learned potential's quench.", "known_error": "It was about 4% under the measured density in 32 chalcogenide glasses and films.", "g_per_cm3": 3.62}, "thermal_conductivity": {"method": "Calculated by the harmonic theory of Allen and Feldman, in r²SCAN+rVV10 without spin, by our plane-wave PAW DFT code. That relaxed the cell's atoms again at its volume, to 0.003 eV/Å, and found its force constants by perturbation theory, at 300 eV and Γ. They were interpolated to 4×4×4 wavevectors, with the long-ranged forces of the Born charges. A mode's diffusivity sums its couplings to the others by the heat flux, and we gave that sum's delta function a Gaussian's standard deviation of 0.45 meV, which is four spacings of the lower half of the modes. The modes have Bose–Einstein statistics, and the structure is frozen at every temperature. Anharmonicity, the long free paths of sound waves, any electrons' heat and a film's interfaces are left out.", "known_error": "It usually reads low, and it failed its check on changes. For about 35 chalcogenide glasses and films at room temperature, it gave a median of about 0.75 of the measured value, and 0.6 to 1.15 for eight in ten. Most bulk selenides read about 0.7, as did Ge₂Sb₂Te₅, the best-measured film, while one laboratory's films and two Te-rich glasses mostly read high. It followed the changes among bulk Ge–Ga–Se glasses, but among like tellurides it did worse than assuming none. Other temperatures are unchecked, and many such glasses soften or crystallise below 600 K.", "at_300_k_w_per_m_k": 0.141, "along_x_y_and_z_at_300_k_w_per_m_k": [0.148, 0.127, 0.147], "by_temperature_w_per_m_k": {"100 K": 0.129, "150 K": 0.135, "200 K": 0.138, "250 K": 0.14, "300 K": 0.141, "400 K": 0.141, "500 K": 0.142, "600 K": 0.142}}, "dielectric_response": {"method": "Perturbation theory in r²SCAN+rVV10 by our DFT code, on one shifted k-point, with the ions' part from the harmonic modes at Γ. One soft mode can dominate that part in a cell.", "known_error": "These weren't checked against measurements, and defect levels in a quenched cell's gap can inflate them. In 99 chalcogenide cells the electronic constant was a median 6% above that of a method in VASP, and the static one 9%.", "electronic_dielectric_constant": 6.23, "static_dielectric_constant": 7.5, "mean_born_charges_e": {"Ge": 2.56, "S": -0.76, "Se": -0.18}}, "run_times": ["r²SCAN+rVV10 relaxation, perturbation theory with a field and Allen–Feldman sums in our DFT code (100 atoms): 1,045 s on 16 vCPUs (AMD EPYC)."]}